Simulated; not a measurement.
{"material": "amorphous SiO₂/largely crystalline HfO₂ with an oxide layer of 50% Nd and 50% P", "family": "dipole layers between amorphous silica and largely crystalline hafnia", "design": {"dopant": "Nd", "codopant": "P", "share": 50}, "added_cations_1e14_per_cm2": {"Nd": 3.63, "P": 3.63}, "method": "Learned potentials made this structure. NEP89 quenched the two films, and PET-MAD relaxed them, and then, with every mass set to 25 u, melted the middle of the stack at 5000 K, held it at 3200 K for 4.5 ps, cooled it to 1400 K in 9 ps and then to 100 K, and relaxed it. r²SCAN in our DFT code at 500 eV (PAW, Γ point, dipole correction) then relaxed it for up to 12 steps, towards 0.12 eV/Å. Atoms tagged 0 stayed where the potentials put them, and those tagged 2 moved as one body. The undoped stacks' and crystalline oxides' values were calculated beforehand in our DFT code, with the same PAW files. A threshold shift is the vacuum step of a blank, which is the same stack with a layer of HfO₂, less this stack's. The learned potential is poor for open 4f shells, so it melted La in place of Nd, and only the DFT relaxation tells the two apart. There Nd is trivalent, with its 4f electrons held in the core, so their levels are left out of the gap. In trials with P alone, no chain of bonds joined the silica to the hafnia in 3 of 16 cells. The shift of such a cell is that of two separate faces with the oxide between them, and not of a bonded gate stack.", "check_against_measurements": "This method missed its check: for six elements, differences between mean shifts were 0.32 V off, where 0.25 was allowed and predicting no change gives 0.44. That supports a large change's direction, and not its size. The other quantities are unchecked. No measured shift was compared for Nd. No measured shift was compared for P.", "limits": "There is no silicon channel, gate metal or fixed charge, and the layer was put at the interface by hand. The potentials have no explicit long-range electrostatics. PET-MAD's energies favour large dipoles more than r²SCAN's do, so it probably exaggerates differences between layers. The slab's free faces can set its gap. The melt's height is fixed by an assumed volume for each oxide, which the added thickness mostly repeats.", "note": "This is one small glass. Its step scatters from glass to glass by 0.6 to 1.2 V, depending on the layer, so only the mean of many is a prediction. A state's shares are as our DFT code divides it among the atoms, and another division would give other shares.", "caution": "Some of these results are doubtful; see the notes after them.", "zero_of_the_shifts": "The blank only adds HfO₂ to HfO₂, which should shift nothing, yet its vacuum step lies 0.26 ± 0.05 V from that of the stack with no layer, for an unknown cause. So the zero of these shifts is unsure by about that much, and those from the blank were mostly more negative than the measured ones.", "threshold_shift_of_all_cells_V": {"mean": -0.519, "standard_error": 0.081, "cells": 128, "mean_from_the_stack_with_no_layer": -0.254}, "r2SCAN": {"vacuum_step_hafnia_less_silica_eV": -0.79, "slab_gap_eV": 4.576, "highest_filled_state_shares": {"O": 0.95, "Si": 0.0, "Hf": 0.05, "Nd": 0.0, "P": 0.0}, "lowest_empty_state_shares": {"O": 0.39, "Si": 0.0, "Hf": 0.61, "Nd": 0.0, "P": 0.0}, "threshold_shift_V": -0.313, "largest_force_left_eV_per_angstrom": 0.064, "dopants": {"Nd": {"effective_coordination_number": 5.49, "oxygen_bond_angstrom": 2.392, "share_of_its_oxygens_on_Si": 0.16, "share_of_its_oxygens_on_Hf": 0.42}, "P": {"effective_coordination_number": 3.94, "oxygen_bond_angstrom": 1.533, "share_of_its_oxygens_on_Si": 0.25, "share_of_its_oxygens_on_Hf": 0.31}}, "Si_O_Si_bridges": 45, "oxygens_on_one_Si": 6, "O_O_bonds": 0}, "structure_from_the_learned_potentials": {"cell_angstrom": [10.5, 10.5, 30.0], "elements": "O Si O Si O O Si Si O Si O Si O O O O Si O O O O Si Si O O O Si O O O O O Si O O O O Si O O O O Si O O Si Si Si O O O Si O O Si O O O O O O Si Si O O O O O Si Si Si Si O O O O O Hf O Hf O Hf O O O O Hf O O O Hf O O O Hf Hf O O O O O Hf O O O Hf O O O O O Hf Hf Hf Hf Hf Hf O O Hf O O O O Hf Hf O Hf O O Hf O Hf O O O O Hf Hf Hf O O O O O O O Nd O O P O Nd Nd O P Nd O O P O P O O O O O O", "tags": "110001111000001110101000011001101010100010010100000011001001111111111100121211121111221212211211111221221222122112122122212212122222111122121211111111111111111111111111", "positions_angstrom": [[1.969, 9.921, 13.034], [7.288, 3.7, 10.791], [5.775, 4.204, 5.618], [0.482, 7.724, 6.262], [7.397, 4.171, 7.628], [3.056, 3.549, 9.98], [5.612, 10.376, 11.064], [2.14, 8.378, 13.6], [5.439, 5.774, 13.531], [7.151, 4.893, 6.182], [1.87, 5.605, 8.497], [2.647, 4.184, 8.508], [4.549, 8.046, 6.52], [10.038, 4.964, 7.493], [6.826, 2.644, 9.683], [5.478, 8.955, 11.913], [6.449, 6.461, 9.859], [0.224, 9.252, 5.717], [7.539, 7.672, 9.817], [6.677, 8.81, 7.632], [5.536, 1.016, 12.168], [1.114, 0.074, 6.17], [10.056, 5.0, 5.862], [2.691, 8.866, 8.423], [0.391, 0.531, 7.538], [1.947, 4.87, 11.807], [2.832, 3.514, 11.583], [0.072, 7.45, 7.837], [1.223, 1.496, 5.389], [10.418, 5.902, 10.106], [1.491, 5.12, 14.64], [8.544, 4.627, 5.358], [2.986, 9.476, 9.882], [0.797, 4.043, 5.382], [2.463, 1.965, 12.068], [3.434, 2.932, 5.673], [6.89, 10.179, 10.016], [5.918, 7.465, 7.151], [4.088, 4.281, 7.772], [10.306, 6.548, 5.38], [7.43, 5.175, 10.115], [8.363, 1.619, 7.723], [0.286, 5.98, 8.518], [9.71, 1.238, 9.81], [2.669, 10.062, 6.223], [4.424, 7.76, 11.742], [9.507, 0.617, 8.346], [7.537, 9.067, 8.978], [5.611, 6.534, 8.443], [2.092, 7.518, 6.21], [8.942, 9.605, 8.45], [4.738, 3.371, 6.576], [0.255, 3.417, 10.777], [8.467, 2.915, 11.588], [7.131, 2.637, 8.113], [1.788, 3.089, 7.635], [3.641, 5.495, 18.852], [5.706, 2.26, 7.346], [6.842, 6.506, 6.214], [3.598, 7.676, 13.204], [4.323, 10.368, 10.009], [9.816, 2.143, 11.109], [0.238, 6.014, 14.055], [6.139, 4.059, 11.819], [5.267, 6.571, 11.002], [3.15, 8.153, 10.814], [5.723, 2.133, 16.447], [1.754, 10.382, 10.483], [1.553, 0.586, 11.935], [0.382, 4.945, 11.344], [1.808, 2.898, 5.998], [3.081, 8.616, 6.858], [9.087, 0.1, 21.002], [2.034, 8.966, 24.638], [0.178, 0.244, 18.968], [5.534, 8.964, 24.634], [3.423, 8.443, 19.963], [0.138, 6.653, 20.513], [3.526, 8.441, 17.331], [3.785, 2.566, 24.2], [3.423, 2.858, 18.734], [3.728, 1.704, 20.427], [6.124, 8.994, 17.242], [3.836, 0.299, 18.916], [3.787, 4.036, 22.81], [7.286, 4.035, 22.819], [9.091, 3.995, 19.138], [2.043, 6.523, 24.583], [8.832, 7.834, 20.531], [0.284, 4.039, 22.822], [7.283, 2.562, 24.205], [2.01, 5.688, 20.876], [5.541, 2.581, 20.354], [9.033, 6.522, 24.59], [3.943, 6.59, 20.444], [0.287, 1.62, 20.515], [1.996, 0.223, 20.856], [7.712, 5.609, 18.763], [8.972, 2.627, 20.724], [2.038, 3.714, 24.63], [7.288, 1.31, 22.619], [5.349, 9.492, 19.181], [3.792, 6.564, 22.624], [0.276, 1.313, 22.624], [0.153, 5.456, 18.966], [5.537, 5.153, 23.107], [0.282, 9.284, 22.825], [7.287, 6.562, 22.628], [3.982, 10.072, 15.441], [3.783, 9.284, 22.818], [9.032, 3.713, 24.638], [8.298, 5.999, 16.708], [1.946, 4.195, 19.086], [3.785, 7.815, 24.211], [2.054, 9.676, 19.051], [0.284, 7.818, 24.218], [9.034, 5.154, 23.114], [0.275, 2.909, 18.916], [5.535, 1.27, 24.57], [7.284, 7.814, 24.214], [3.783, 1.309, 22.619], [5.823, 7.684, 19.885], [7.286, 9.282, 22.82], [5.536, 6.52, 24.584], [9.198, 9.424, 19.355], [0.282, 2.566, 24.208], [5.577, 5.403, 20.996], [5.535, 10.398, 23.101], [0.286, 6.565, 22.633], [9.032, 8.965, 24.642], [2.033, 10.401, 23.107], [5.532, 3.712, 24.631], [7.282, 6.472, 20.518], [0.596, 8.271, 19.418], [8.923, 4.13, 16.997], [9.038, 5.293, 20.982], [2.032, 1.274, 24.575], [9.032, 10.402, 23.108], [7.241, 1.485, 20.441], [2.037, 5.155, 23.108], [8.116, 10.206, 16.151], [9.03, 1.271, 24.581], [7.544, 2.63, 18.655], [6.448, 5.477, 16.413], [7.383, 7.81, 15.52], [2.681, 2.949, 15.125], [5.533, 0.052, 20.944], [7.842, 2.079, 16.413], [1.663, 4.302, 17.017], [8.511, 8.184, 17.639], [2.922, 9.378, 16.277], [9.629, 6.216, 15.171], [5.005, 6.997, 15.546], [4.472, 1.609, 14.352], [4.007, 3.779, 12.734], [7.533, 8.891, 16.603], [5.347, 3.866, 18.079], [0.037, 1.143, 12.185], [1.992, 2.838, 20.779], [2.387, 4.33, 15.688], [7.325, 10.365, 19.102], [5.445, 4.333, 13.147], [1.879, 10.219, 16.987], [10.095, 5.29, 12.713], [0.895, 7.386, 13.373], [3.697, 5.12, 15.853], [6.013, 3.403, 14.181], [2.197, 8.412, 15.241]]}, "structure_after_r2SCAN": {"cell_angstrom": [10.5, 10.5, 30.0], "elements": "O Si O Si O O Si Si O Si O Si O O O O Si O O O O Si Si O O O Si O O O O O Si O O O O Si O O O O Si O O Si Si Si O O O Si O O Si O O O O O O Si Si O O O O O Si Si Si Si O O O O O Hf O Hf O Hf O O O O Hf O O O Hf O O O Hf Hf O O O O O Hf O O O Hf O O O O O Hf Hf Hf Hf Hf Hf O O Hf O O O O Hf Hf O Hf O O Hf O Hf O O O O Hf Hf Hf O O O O O O O Nd O O P O Nd Nd O P Nd O O P O P O O O O O O", "tags": "110001111000001110101000011001101010100010010100000011001001111111111100121211121111221212211211111221221222122112122122212212122222111122121211111111111111111111111111", "positions_angstrom": [[1.938, 9.895, 12.928], [7.271, 3.691, 10.796], [5.775, 4.204, 5.618], [0.482, 7.724, 6.262], [7.397, 4.171, 7.628], [3.063, 3.554, 9.973], [5.592, 10.385, 11.063], [2.069, 8.334, 13.438], [5.447, 5.722, 13.497], [7.151, 4.893, 6.182], [1.87, 5.605, 8.497], [2.647, 4.184, 8.508], [4.549, 8.046, 6.52], [10.038, 4.964, 7.493], [6.845, 2.633, 9.677], [5.454, 8.949, 11.88], [6.457, 6.456, 9.857], [0.224, 9.252, 5.717], [7.548, 7.662, 9.797], [6.677, 8.81, 7.632], [5.472, 1.017, 12.164], [1.114, 0.074, 6.17], [10.056, 5.0, 5.862], [2.691, 8.866, 8.423], [0.391, 0.531, 7.538], [1.888, 4.825, 11.783], [2.819, 3.502, 11.574], [0.072, 7.45, 7.837], [1.223, 1.496, 5.389], [10.4, 5.919, 10.088], [1.394, 5.244, 14.492], [8.544, 4.627, 5.358], [2.975, 9.501, 9.865], [0.797, 4.043, 5.382], [2.451, 1.951, 12.025], [3.434, 2.932, 5.673], [6.876, 10.17, 10.015], [5.918, 7.465, 7.151], [4.088, 4.281, 7.772], [10.306, 6.548, 5.38], [7.434, 5.169, 10.132], [8.363, 1.619, 7.723], [0.286, 5.98, 8.518], [9.683, 1.216, 9.816], [2.669, 10.062, 6.223], [4.408, 7.755, 11.698], [9.507, 0.617, 8.346], [7.537, 9.067, 8.978], [5.611, 6.534, 8.443], [2.092, 7.518, 6.21], [8.942, 9.605, 8.45], [4.738, 3.371, 6.576], [0.176, 3.422, 10.688], [8.428, 2.895, 11.622], [7.131, 2.637, 8.113], [1.788, 3.089, 7.635], [3.459, 5.511, 18.568], [5.706, 2.26, 7.346], [6.842, 6.506, 6.214], [3.555, 7.622, 13.134], [4.32, 10.371, 9.985], [9.776, 2.144, 11.096], [0.117, 6.088, 13.914], [6.048, 4.02, 11.738], [5.256, 6.57, 10.972], [3.126, 8.174, 10.792], [5.362, 2.17, 16.277], [1.73, 10.414, 10.412], [1.527, 0.589, 11.876], [0.333, 4.926, 11.302], [1.808, 2.898, 5.998], [3.081, 8.616, 6.858], [8.87, 0.114, 20.703], [1.817, 8.973, 24.34], [-0.034, 0.256, 18.682], [5.317, 8.971, 24.336], [3.208, 8.461, 19.727], [-0.09, 6.651, 20.213], [3.372, 8.463, 17.134], [3.568, 2.574, 23.902], [3.21, 2.871, 18.474], [3.521, 1.707, 20.138], [5.877, 8.94, 16.973], [3.603, 0.306, 18.631], [3.57, 4.043, 22.511], [7.069, 4.042, 22.52], [8.887, 3.986, 18.81], [1.826, 6.53, 24.284], [8.61, 7.842, 20.222], [0.067, 4.046, 22.523], [7.066, 2.569, 23.906], [1.795, 5.691, 20.578], [5.342, 2.592, 20.042], [8.816, 6.529, 24.291], [3.743, 6.601, 20.159], [0.069, 1.63, 20.225], [1.776, 0.229, 20.577], [7.561, 5.654, 18.476], [8.738, 2.634, 20.395], [1.821, 3.722, 24.332], [7.071, 1.317, 22.32], [5.107, 9.486, 18.896], [3.575, 6.572, 22.325], [0.06, 1.32, 22.325], [-0.071, 5.476, 18.663], [5.32, 5.161, 22.808], [0.065, 9.292, 22.526], [7.07, 6.57, 22.329], [3.772, 10.086, 15.216], [3.566, 9.291, 22.519], [8.815, 3.721, 24.34], [8.081, 6.042, 16.457], [1.754, 4.211, 18.842], [3.568, 7.823, 23.912], [1.83, 9.672, 18.802], [0.067, 7.825, 23.919], [8.817, 5.162, 22.815], [0.082, 2.93, 18.645], [5.318, 1.278, 24.272], [7.067, 7.822, 23.916], [3.566, 1.317, 22.32], [5.6, 7.674, 19.585], [7.069, 9.289, 22.521], [5.319, 6.527, 24.285], [8.985, 9.435, 19.063], [0.066, 2.574, 23.91], [5.373, 5.398, 20.693], [5.318, 10.405, 22.802], [0.069, 6.572, 22.334], [8.815, 8.973, 24.344], [1.816, 10.409, 22.808], [5.315, 3.72, 24.332], [7.073, 6.484, 20.232], [0.375, 8.278, 19.144], [8.684, 4.158, 16.651], [8.818, 5.292, 20.688], [1.815, 1.282, 24.276], [8.816, 10.409, 22.809], [7.028, 1.481, 20.123], [1.82, 5.162, 22.81], [7.724, 10.309, 15.85], [8.813, 1.279, 24.283], [7.328, 2.634, 18.299], [6.215, 5.51, 16.267], [7.121, 7.847, 15.217], [2.394, 2.957, 14.87], [5.308, 0.07, 20.646], [7.517, 2.186, 16.034], [1.464, 4.318, 16.792], [8.315, 8.281, 17.296], [2.745, 9.366, 16.065], [9.503, 6.368, 14.996], [4.794, 6.99, 15.43], [4.262, 1.674, 14.32], [3.975, 3.763, 12.741], [7.273, 8.938, 16.294], [5.145, 3.877, 17.889], [0.027, 1.167, 12.168], [1.78, 2.839, 20.517], [2.22, 4.336, 15.49], [7.099, 10.352, 18.82], [5.438, 4.29, 13.111], [1.654, 10.178, 16.722], [9.989, 5.258, 12.631], [0.803, 7.396, 13.13], [3.585, 5.013, 15.667], [6.049, 3.316, 14.085], [2.081, 8.318, 15.074]]}, "notes_on_the_results": {"known_limit": "Where our DFT code holds a lanthanide's 4f shell in the core, it uses pslibrary's PAW files with an added f projector. That projector was set by agreement with VASP, so a repeat in VASP isn't wholly independent. "}, "run_times": ["melt and quench of 2 cells with the learned potential PET-MAD, 64 runs (168 atoms): 2,090 to 5,038 s each on 4 vCPUs (AMD EPYC, Intel Xeon).", "r²SCAN relaxation in our DFT code, 128 runs (168 atoms): 156 to 801 s each on 16 vCPUs (AMD EPYC, Intel Xeon).", "HSE06 single point in our DFT code, 4 runs (168 atoms): 459 to 855 s each on 16 vCPUs (AMD EPYC, Intel Xeon)."]}